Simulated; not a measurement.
{"formula": "SnTa(PO4)3", "space_group": "R3c", "property": "Mössbauer parameters", "of": {"nucleus": "119Sn"}, "method": {"name": "r²SCAN", "program": "dft", "known_error": "In our tests its isomer shifts missed 27 measured ones by 0.12 mm/s on average, and its splittings were typically a quarter off, and too large for tin(II)."}, "notes": ["The parameters are for atoms at rest. Velocities are for the γ ray of 23.87 keV. The splitting has the sign of eQVzz, for the excited level's tabulated quadrupole moment Q of −132 mb (Stone, IAEA, INDC(NDS)-0833, 2021).", "The isomer shift is against CaSnO₃ or SnO₂, from the density at the nucleus by a straight line that is fitted to the measured shifts of 27 sites. How well it ranks similar crystals hasn't been tested.", "Spin–orbit coupling is left out, which can move the gradients at and beside Sn and Ta. In our tests it moved some heavy elements' by next to nothing, and Bi's in Bi₂Se₃ by over half.", "The remaining notes are on the crystal's structure and ground state.", "In a wide-gap oxide of Ti, V, Nb, Ta, Mo or W, the gap in r²SCAN is typically 0 to 15% below the measured edge of absorption, by our tests."], "structure": {"cell": {"a": 8.667, "c": 22.494}, "sites": [["Sn", "6a", 0, 0, -0.0002], ["Ta", "6a", 0, 0, 0.212], ["P", "18b", 0.002, 0.2861, 0.1046], ["O", "18b", 0.0377, 0.2012, 0.7609], ["O", "18b", 0.0401, 0.2094, 0.0498], ["O", "18b", 0.1566, 0.4716, 0.1138], ["O", "18b", 0.1674, 0.4683, 0.826]], "relaxed_in": "r²SCAN", "starting_structure": "a calculated one from the Materials Project"}, "values": {"sites": {"Sn": {"isomer_shift_mm_per_s": -0.46, "quadrupole_splitting_mm_per_s": -0.09, "Vzz_1e21_V_per_m2": 1.03, "asymmetry": 0, "Vzz_axis": "along c"}}}, "ground_state": {"method": "r²SCAN", "program": "dft", "energy_above_hull_meV_per_atom": 0, "magnetic_order": "none"}, "notes_on_the_results": {"notes": ["By Löwdin's projections, Sn's valence shell holds 0.71 s and 1.36 p electrons, of which the p orbital along the axis of Vzz holds 0.45 electrons, and the two across it 0.46 each on average. These counts move charge from anions to cations, so they compare only between sites with like neighbours, and to about 0.03 electron. In our tests an imbalance of under 0.2 electron followed the gradient poorly. In a few test crystals an s electron was worth about +3.6 mm/s of shift, and a p electron −0.4."]}, "run_times": {"this_property": ["r²SCAN single point with electric field gradients (34 atoms, 108 k-points): 13 s on 16 vCPUs (AMD EPYC).", "r²SCAN single point (34 atoms, 108 k-points): 23 s on 16 vCPUs (AMD EPYC).", "Together these used 9.6 vCPU-minutes."]}}